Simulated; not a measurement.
{"formula": "CaNi4GeP2", "space_group": "P4/mmm", "property": "relaxed structure and formation energy", "method": {"name": "r²SCAN", "program": "dft", "known_error": "On compounds other than oxides and halides in our tests, it missed measured formation enthalpies by 0.06 eV per atom and volumes by 1.6% on average. Its competing phases and elements may have used any of our builds. Put on one zero, their energies agreed within 0.13 meV per atom in nine of ten, but about one magnetic run in fifty ended in another state."}, "notes": ["A learned potential took the relaxation's first steps, and DFT finished it. No distortion of lower symmetry was looked for, except any that an order of spins or orbitals brings, so the crystal may be unstable against one.", "The hull is built from a list of measured and predicted phases of these elements, in the same method. Most of those were relaxed by a learned potential and then loosely by DFT, which in a few left the potential's cell as it was.", "In our tests the cohesive energies of 22 transition metals missed by 0.4 eV per atom on average, and a compound carries its elements' errors in proportion.", "The states at the Fermi level are averaged over about 0.1 eV.", "Our list of phases has no other structure of this formula, so none was compared."], "structure": {"cell": {"a": 3.888, "c": 7.276}, "sites": [["Ca", "1a", 0, 0, 0], ["Ni", "4i", 0, 0.5, 0.3128], ["Ge", "1b", 0, 0, 0.5], ["P", "2h", 0.5, 0.5, 0.161]], "relaxed_in": "r²SCAN", "before_relaxation": {"source": "a calculated one from the Alexandria database", "space_group": "P4/mmm", "cell": {"a": 3.928, "c": 7.315}, "sites": [["Ca", "1a", 0, 0, 0], ["Ni", "4i", 0, 0.5, 0.3115], ["Ge", "1b", 0, 0, 0.5], ["P", "2h", 0.5, 0.5, 0.16]]}}, "values": {"formation_energy_eV_per_atom": -0.644, "energy_above_hull_meV_per_atom": 57, "cohesive_energy_eV_per_atom": 4.56, "band_gap_eV": 0.0, "states_at_fermi_level_per_eV_per_atom": 0.55, "unenhanced_sommerfeld_coefficient_mJ_per_K2_per_mol_of_atoms": 1.29, "density_g_per_cm3": 6.18, "volume_Å3_per_atom": 13.75, "magnetic_order": "none", "dimensions_of_bonding": 3, "is_polar": false, "nearest_neighbours_Å": {"Ni–P": 2.24, "Ni–Ge": 2.37, "Ca–P": 2.99}, "neighbours": {"Ca": "8 P at 2.99 Å and 8 Ni at 2.99 Å", "Ni": "2 P at 2.24 Å, 2 Ge at 2.37 Å and 5 Ni (1 at 2.72 and 4 at 2.75 Å)", "Ge": "8 Ni at 2.37 Å [cube]", "P": "4 Ni at 2.24 Å, 1 P at 2.34 Å and 4 Ca at 2.99 Å"}, "shortest_distances_of_other_pairs_Å": {"Ca–Ge": 3.64, "Ca–Ca": 3.89, "Ge–Ge": 3.89}, "lowest_mixture_of_other_formulas": [{"formula": "CaNi5P3", "space_group": "Cmcm", "share_of_atoms": 0.562, "formation_energy_eV_per_atom": -0.77, "structure_is_by_analogy": true}, {"formula": "CaNi2GeP", "space_group": "I4mm", "share_of_atoms": 0.312, "formation_energy_eV_per_atom": -0.751, "structure_is_from": "OQMD"}, {"formula": "NiGe", "space_group": "Pnma", "share_of_atoms": 0.125, "formation_energy_eV_per_atom": -0.263, "structure_is_from": "the Materials Project"}], "energy_above_that_mixture_meV_per_atom": 57}, "notes_on_the_results": {"notes": ["Through its 8 P, Ca shares faces with 4 Ca, and edges with 4 Ca. That count leaves out Ni and Ge.", "The formation energy is relative to fcc Ca, ferromagnetic fcc Ni, diamond Ge and black P (measured enthalpies usually start from red P or else from white P, which lies higher).", "No lower state came from starting with parallel or opposed spins."]}, "run_times": {"relaxation_and_ground_state": ["The learned potential PET-OMat, first guess at the structure, which DFT may not use (8 atoms): 10 s on 4 vCPUs (AMD EPYC).", "r²SCAN single point, 11 runs: from 8 s (8 atoms, 392 k-points, light settings) to 21 s (16 atoms, 196 k-points, spin-polarised, light settings) on 4 vCPUs (AMD EPYC), summing to 2.5 min.", "r²SCAN single point (16 atoms, 147 k-points, spin-polarised, light settings): 8 s on 16 vCPUs (AMD EPYC).", "r²SCAN relaxation (8 atoms, 384 k-points, 5 steps): 18 s on 4 vCPUs (AMD EPYC).", "r²SCAN relaxation (8 atoms, 810 k-points, 4 steps): 8 s on 16 vCPUs (AMD EPYC).", "r²SCAN single point with band energies (8 atoms, 392 k-points, bands at 205 k-points): 14 s on 4 vCPUs (AMD EPYC).", "Together these used 17 vCPU-minutes."]}}